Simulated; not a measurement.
{"what": "The least recoil energy that knocks SiBr off a surface, as in sputtering and in the ion step of plasma atomic layer etching", "surface": "Si(100)-(2×1), with one Br on each dimer atom", "kick": "It's given to the group SiBr, led by its Si, along the outward normal. All its atoms get the same velocity, whereas a real collision usually hits one. Of a recoil of the Si alone, only 26% would be the motion of the group as a whole, so its threshold could be quite different.", "series": "Other records change the material, its ending, the modifier, its coverage, the kicked atoms or the angle.", "method": "Born–Oppenheimer molecular dynamics in plane-wave PAW DFT, with r²SCAN in VASP, a cutoff of 400 eV and no dipole correction. It has a shifted 2×2 mesh, Gaussian smearing of 0.08 eV, whose free energy it follows, and the PAW files Br, H and Si.", "search": "The kicked atoms are given one common velocity, and the rest start still, at 0 K. Velocity Verlet moves them on VASP's forces, with no thermostat and a time step that keeps each move under about 0.1 Å. As bonds stretch, the electrons are solved again from spin-polarised starts, and a lower state is taken. A trial near the threshold then goes back to about where that state became the lower. The energy that it still gains is added to the outward motion of the kicked atoms and their ligands. A trial ends once the leading atom has turned back, or has come clear, with whatever it carries, by 2.5 Å more than the covalent radii's sum and at least 4 Å, or by 0.8 Å less once it's over the whole slab and pulled by under 0.2 eV/Å. One that does neither in 1.6 ps or 700 steps, or that nears the slab's next image, counts as not leaving. One that is clear counts as leaving if it has energy to spare. That is its kinetic energy along the normal, less the binding that remains and the numerical drift of the total energy, of which a hot molecule, or one with atoms that weren't kicked, is charged only its rise's share. The binding comes from the slab and the fragment calculated apart, each neutral and as it stands. Kicks are tried until one that takes it off and one that doesn't lie within 6%. That assumes that a stronger kick never does less, which can fail where the atom runs into others or can take them with it. Where that seemed likely, a weaker kick was tried too.", "limits": "This is one site and one direction, and counts only the first flight. What leaves is taken to be neutral, and the electrons stay in their lowest state that was found. Their total spin is free to change, which a real flight may be too quick for, and would then cost more. There are no vibrations, which would spread the threshold, and no spin–orbit coupling, which would lower it for a heavy open-shell atom. It isn't the ion energy at which sputtering begins, since an ion passes on only part of its energy, and that has to be turned outwards.", "check_against_measurements": "Three thresholds in r²SCAN were checked against electron-beam damage. A threshold's largest part is the energy to free an atom, which was checked by 24 elements' cohesive energies, without zero-point or spin–orbit terms. In r²SCAN those are a mean of 0.36 eV (6%) off, and the differences between elements 0.51 eV (25%), of which 94% have the right sign. The three thresholds meet the marks that were set beforehand, but those differences miss theirs, of 20%, so a comparison between elemental solids is rough. Si's own cohesive energy is 4.67 eV, 0.2% over its sublimation enthalpy at 298 K (CODATA, 1989). Its bonds to other elements weren't checked.", "slab": "Br₈H₁₆Si₅₆, over 118 Å². The slab was cut from the bulk crystal, with 7 atomic layers and an H-capped back. The lowest 2 layers and their H are held. Its lattice is r²SCAN+rVV10's, from our DFT code. Its free atoms were relaxed in r²SCAN in VASP, to a largest force of 0.04 eV/Å.", "threshold_in_r²SCAN": {"eV": 16.9, "between_eV": [16.44, 17.36], "found": "as the middle of those two kicks, to within 2.7%", "the_Si_leaves_just_above_it_as": "SiBr", "ratio_to_the_frozen_removal_energy": 2.75}, "doubts": ["Some of these results are doubtful; see the notes after them."], "the_kicked_atoms": {"about": "In r²SCAN, before the kick. Bonds are judged by distance, up to 1.25 times the covalent radii's sum, but none is counted between a compound's cations, and only one for an H on a non-metal. Bader's charges scatter by about 0.1 e between like atoms, and divide a bond between the host's own atoms unreliably.", "kicked_mass_Da": 108.0, "depth_of_the_Si_under_the_highest_atom_Å": 2.1, "bonds_to_the_rest_Å": {"Si–Si": [2.35, 2.35, 2.42]}, "bonds_within_the_group_Å": {"Si–Br": [2.22]}, "Bader_charges_e": {"the_kicked_Si": 0.59, "the_whole_group": -0.06, "mean_of_the_atoms_that_hold_it": {"Si": 0.21}}, "the_slab's_gap_on_these_k_points_eV": 1.52}, "frozen_removal_energy": {"about": "The energy to take the kicked atoms far away with every atom frozen, theirs and the slab's, as single points on the r²SCAN structure. The slab and the free atoms are each neutral, and each the lowest that a few starting spins led to. The other methods start from r²SCAN's electronic states, and only rVV10 has long-range dispersion. Nothing relaxes, so it's more than a desorption energy.", "eV": {"r²SCAN": 6.16, "r²SCAN+rVV10": 6.47, "PBEsol": 6.11, "RPBE": 5.21, "HSE06": 6.19}, "the_methods": "agree that it costs energy", "spread_eV": 1.26, "spread_%_of_r²SCAN's": 20.4, "moments_in_r²SCAN_μB": {"free SiBr": 1, "the slab that is left": 1.0}}, "trials_in_r²SCAN": [{"kick_eV": 8.918, "outcome": "the Si turned back", "kicked_atoms_that_tore_off_the_Si": ["Br"], "after_fs": 87, "steps_calculated": 33, "highest_rise_of_the_group's_centre_Å": 2.31, "gained_by_changes_of_spin_state_eV": 0.01, "drift_of_the_total_energy_%_of_the_kick": 0.4}, {"kick_eV": 11.15, "outcome": "the Si turned back", "kicked_atoms_that_tore_off_the_Si": ["Br"], "after_fs": 80, "steps_calculated": 43, "highest_rise_of_the_group's_centre_Å": 2.54, "gained_by_changes_of_spin_state_eV": 0.01, "drift_of_the_total_energy_%_of_the_kick": 0.3}, {"kick_eV": 13.94, "outcome": "the Si turned back", "kicked_atoms_that_tore_off_the_Si": ["Br"], "others_that_flew_clear_and_were_taken_out": ["Br, with 6.23 eV along the normal"], "after_fs": 83, "steps_calculated": 53, "highest_rise_of_the_group's_centre_Å": 3.07, "gained_by_changes_of_spin_state_eV": 0.03, "drift_of_the_total_energy_%_of_the_kick": 0.3}, {"kick_eV": 15.56, "outcome": "the Si turned back", "kicked_atoms_that_tore_off_the_Si": ["Br"], "others_that_flew_clear_and_were_taken_out": ["Br, with 6.6 eV along the normal"], "after_fs": 96, "steps_calculated": 49, "highest_rise_of_the_group's_centre_Å": 3.45, "gained_by_changes_of_spin_state_eV": 0.03, "drift_of_the_total_energy_%_of_the_kick": 0.5}, {"kick_eV": 16.44, "outcome": "the Si turned back", "kicked_atoms_that_tore_off_the_Si": ["Br"], "others_that_flew_clear_and_were_taken_out": ["Br, with 6.29 eV along the normal"], "after_fs": 139, "steps_calculated": 64, "highest_rise_of_the_group's_centre_Å": 3.97, "gained_by_changes_of_spin_state_eV": 0.04, "drift_of_the_total_energy_%_of_the_kick": 0.4}, {"kick_eV": 17.36, "outcome": "SiBr leaves", "after_fs": 115, "steps_calculated": 73, "highest_rise_of_the_group's_centre_Å": 4.97, "kinetic_energy_along_the_normal_eV": 7.98, "binding_that_remains_eV": 0.17, "spare_eV": 7.81, "gained_by_changes_of_spin_state_eV": 0.04, "drift_of_the_total_energy_%_of_the_kick": 0.0}, {"kick_eV": 21.61, "outcome": "SiBr leaves", "after_fs": 87, "steps_calculated": 79, "highest_rise_of_the_group's_centre_Å": 4.64, "drift_of_the_total_energy_%_of_the_kick": 0.4}], "the_slowest_flight_that_left": {"about": "In r²SCAN, after the kick of 17.36 eV. The rise, the kinetic energy and the pull are along the normal, for the centre of mass of the kicked atoms with any ligands that hung on them, less any that have broken away. Their moment is that within the PAW spheres, which hold only part of it.", "columns": ["fs", "rise_Å", "kinetic_energy_eV", "the_cell's_potential_energy_eV", "pull_back_eV_per_Å", "moment_μB"], "rows": [[9.39, 0.52, 16.4, 0.92, 3.37, 0.0], [19.23, 1.03, 14.27, 2.71, 4.62, 0.0], [29.38, 1.52, 12.01, 4.45, 4.08, 0.0], [39.95, 2.0, 10.84, 5.47, 1.94, 0.21], [52.88, 2.56, 9.91, 6.47, 1.58, 0.12], [64.61, 3.04, 9.17, 7.41, 1.48, 0.08], [77.09, 3.54, 8.54, 8.23, 0.88, 0.22], [90.5, 4.06, 8.2, 8.71, 0.45, 0.23], [103.54, 4.55, 8.04, 8.65, 0.21, 0.27]], "hardest_pull_eV_per_Å": 4.72, "at_a_rise_of_Å": 1.28, "as_SiBr_comes_clear": {"angle_from_the_normal_deg": 4, "kinetic_energy_of_its_sideways_motion_eV": 0.05, "kinetic_energy_of_its_rotation_and_vibration_eV": 0.53, "kinetic_energy_of_the_slab_eV": 0.62, "largest_move_of_an_atom_of_the_slab_Å": 0.5}}, "tests_of_the_method": {"The frozen removal energy in r²SCAN on a Γ-centred 3×3 mesh": {"eV": 6.16, "difference_eV": 0.0, "difference_%": 0.0}}, "structure": {"about": "In Å, with atoms counted from 0.", "cell": [[10.872, 0.0, 0.0], [0.0, 10.872, 0.0], [0.0, 0.0, 25.0]], "symbols": ["Si", "Si", "Si", "Si", "Si", "Si", "Si", "Si", "Si", "Si", "Si", "Si", "Si", "Si", "Si", "Si", "Si", "Si", "Si", "Si", "Si", "Si", "Si", "Si", "Si", "Si", "Si", "Si", "Si", "Si", "Si", "Si", "Si", "Si", "Si", "Si", "Si", "Si", "Si", "Si", "Si", "Si", "Si", "Si", "Si", "Si", "Si", "Si", "Si", "Si", "Si", "Si", "Si", "Si", "Si", "Si", "H", "H", "H", "H", "H", "H", "H", "H", "H", "H", "H", "H", "H", "H", "H", "H", "Br", "Br", "Br", "Br", "Br", "Br", "Br", "Br"], "positions": [[5.436, 5.436, 2.927], [8.154, 8.154, 2.927], [5.436, 0.0, 2.927], [8.154, 2.718, 2.927], [0.0, 5.436, 2.927], [2.718, 8.154, 2.927], [0.0, 0.0, 2.927], [2.718, 2.718, 2.927], [9.513, 6.795, 4.286], [1.359, 9.513, 4.286], [9.513, 1.359, 4.286], [1.359, 4.077, 4.286], [4.077, 6.795, 4.286], [6.795, 9.513, 4.286], [4.077, 1.359, 4.286], [6.795, 4.077, 4.286], [8.175, 5.414, 5.642], [0.022, 8.132, 5.642], [8.132, 0.022, 5.642], [10.85, 2.74, 5.643], [2.696, 5.458, 5.642], [5.414, 8.176, 5.643], [2.74, 10.85, 5.642], [5.458, 2.696, 5.642], [1.359, 6.795, 7.077], [4.076, 9.513, 7.077], [1.359, 1.359, 6.922], [4.077, 4.077, 6.921], [6.795, 6.795, 6.922], [9.512, 9.513, 6.921], [6.795, 1.359, 7.077], [9.512, 4.077, 7.077], [0.0, 5.436, 8.474], [2.718, 8.154, 8.475], [0.0, 0.0, 8.243], [2.718, 2.718, 8.243], [5.436, 5.435, 8.243], [8.154, 8.154, 8.243], [5.436, 0.0, 8.474], [8.154, 2.718, 8.475], [4.143, 6.73, 9.724], [6.861, 9.448, 9.724], [4.011, 1.424, 9.724], [6.728, 4.142, 9.724], [9.447, 6.86, 9.724], [1.293, 9.578, 9.725], [9.579, 1.294, 9.724], [1.425, 4.012, 9.724], [3.223, 4.932, 10.933], [5.941, 7.649, 10.933], [2.213, 0.504, 10.933], [4.93, 3.223, 10.934], [7.649, 5.94, 10.933], [10.366, 8.658, 10.934], [8.658, 10.368, 10.933], [0.505, 2.214, 10.933], [4.63, 4.63, 2.004], [6.242, 6.242, 2.004], [7.348, 7.348, 2.004], [8.959, 8.959, 2.004], [4.632, 10.067, 2.0], [6.24, 0.804, 2.0], [7.35, 1.914, 2.0], [8.958, 3.522, 2.0], [0.804, 6.24, 2.0], [10.067, 4.632, 2.0], [3.522, 8.958, 2.0], [1.914, 7.35, 2.0], [0.806, 0.806, 2.004], [10.066, 10.066, 2.004], [1.912, 1.912, 2.004], [3.524, 3.524, 2.004], [2.704, 5.45, 13.029], [5.426, 8.164, 13.031], [2.729, 10.86, 13.03], [5.444, 2.709, 13.033], [8.166, 5.423, 13.03], [0.008, 8.145, 13.033], [8.14, 0.014, 13.03], [10.862, 2.728, 13.031]], "held_atoms": [0, 1, 2, 3, 4, 5, 6, 7, 8, 9, 10, 11, 12, 13, 14, 15, 56, 57, 58, 59, 60, 61, 62, 63, 64, 65, 66, 67, 68, 69, 70, 71], "kicked_atoms": [48, 72], "direction_of_the_kick": [0, 0, 1], "moves_of_over_0.2_Å_by_the_end_of_the_trial_at_17.36_eV": {"Si 35": [0.0, 0.16, 0.15], "Si 36": [-0.16, -0.01, 0.15], "Si 40": [-0.35, -0.28, 0.22], "Si 42": [-0.04, 0.15, 0.14], "Si 43": [-0.15, 0.04, 0.14], "Si 47": [0.29, 0.35, 0.22], "Si 48": [-0.16, 0.15, 4.26], "Si 49": [-0.19, -0.14, 0.06], "Si 51": [0.01, 0.0, 0.36], "Si 55": [0.13, 0.18, 0.05], "Br 72": [0.21, -0.21, 5.22], "Br 75": [0.15, -0.15, 0.26]}}, "notes_on_the_results": {"doubts": ["A kick of 8.918 eV already tears Br off the Si, which stays. So the kick that the Si needs doesn't show how strongly it's held."]}, "run_times": ["r²SCAN relaxation in VASP (80 atoms): 149 s on 32 vCPUs (AMD EPYC).", "single point in VASP (r²SCAN), 6 runs (78 to 80 atoms): 123 to 459 s each on 32 vCPUs (AMD EPYC, Intel Xeon).", "single points of a free atom or molecule in VASP, in several spin states (r²SCAN), 3 runs (2 atoms): 59 to 109 s each on 16 vCPUs (AMD EPYC).", "a leg of a r²SCAN trajectory in VASP, 15 runs (80 atoms): 1,788 to 5,625 s each on 32 vCPUs (AMD EPYC, Intel Xeon).", "single points in VASP (r²SCAN, r²SCAN+rVV10, PBEsol, RPBE), 2 runs (78 to 80 atoms): 210 to 672 s each on 32 vCPUs (AMD EPYC, Intel Xeon).", "single points of a free atom or molecule in VASP, in several spin states (r²SCAN, r²SCAN+rVV10, PBEsol, RPBE) (2 atoms): 104 s on 16 vCPUs (AMD EPYC).", "r²SCAN single point in VASP, with Bader's charges by critic2 (80 atoms): 153 s on 32 vCPUs (AMD EPYC).", "single points in VASP (r²SCAN, HSE06), 2 runs (78 to 80 atoms): 698 to 1,274 s each on 32 vCPUs (AMD EPYC, Intel Xeon).", "single points of a free atom or molecule in VASP, in several spin states (r²SCAN, HSE06) (2 atoms): 84 s on 16 vCPUs (AMD EPYC)."]}